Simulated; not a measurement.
{"formula": "MnTa4S8", "space_group": "P6_3/mmc", "property": "magnetic ground state among collinear orders", "method": {"name": "r²SCAN", "program": "dft", "known_error": "On metals of V to Ni other than oxides and halides in our tests, it told rightly whether a magnet has a net moment or is an antiferromagnet in 82 of 96, made strong magnets' net moments 14% too large on average, and gave moments to 13 of 22 that have no magnetic order. Its competing phases and elements may have used one too. Put on one zero, their energies agreed within 0.13 meV per atom in nine of ten, but about one magnetic run in fifty ended in another state."}, "notes": ["The moments are spins alone, and a site's is that within a sphere whose radius is about 0.4 of its atom's shortest bond.", "A label such as Ta1 counts that element's sites, in the structure's order.", "The values with spin–orbit coupling rest on a further run, with no atom moved and the spins started along c. All the others leave it out.", "The polarisation is averaged over about 0.1 eV.", "Moments that are too large can reverse the polarisation's sign, as they do in iron.", "In our tests r²SCAN made most magnetic metals' net moments too large, a few by over half. A weak moment can be several times too large, and even a large one may not be real.", "Without a U, r²SCAN can turn an insulating sulfide or selenide with moments into a metal, as r²SCAN did GaV₄S₈ in our tests, though most such metals had no gap in HSE06 either."], "caution": "Some of these results are doubtful; see the notes after them.", "structure": {"cell": {"a": 6.678, "c": 12.568}, "sites": [["Mn", "2a", 0, 0, 0], ["Ta", "2b", 0, 0, 0.25], ["Ta", "6h", 0.4933, 0.9866, 0.25], ["S", "4f", "1/3", "2/3", 0.1228], ["S", "12k", 0.1685, 0.337, 0.6272]], "relaxed_in": "r²SCAN", "starting_structure": "a calculated one from the Materials Project"}, "values": {"magnetic_order": "ferromagnetic", "kind_of_order_is_decided_in_this_method": true, "net_moment_μB_per_formula_unit": 3.96, "magnetisation_T": 0.19, "site_moments_μB": {"Mn": 4.12, "Ta1": -0.09, "Ta2": -0.06}, "spin_polarisation_at_fermi_level_percent": 17, "with_spin_orbit": {"sizes_of_spin_moments_μB": {"Mn": 4.12}, "net_spin_moment_μB_per_formula_unit": 3.96}, "without_it_on_the_same_k_points": {"sizes_of_spin_moments_μB": {"Mn": 4.12}, "net_spin_moment_μB_per_formula_unit": 4.15}, "list_of_orders": [{"order": "parallel spins", "energy_meV_per_magnetic_atom": 0}, {"order": "spins opposed in none of the Mn–Mn pairs at 6.28 Å and 2/3 at 6.68 Å", "energy_meV_per_magnetic_atom": 15.2}, {"order": "spins opposed in half of the Mn–Mn pairs at 6.28 Å and none at 6.68 Å", "energy_meV_per_magnetic_atom": 19.6}, {"order": "spins opposed in all of the Mn–Mn pairs at 6.28 Å and none at 6.68 Å", "energy_meV_per_magnetic_atom": 23}]}, "measured": ["Measured on Mn0.25TaS2 (alloy): ordered moment 4.2 μB (for Mn, 4.2 K)."], "ground_state": {"method": "r²SCAN", "program": "dft", "energy_above_hull_meV_per_atom": 0}, "notes_on_the_results": {"notes": ["By their coarse meshes of k-points, the list's energies can be several meV off.", "This is the lowest state found from 13 collinear starts. The list's distances and energies, per Mn, are from rougher runs with fewer k-points, on one structure close to the final one. With the two compared states relaxed and with the full k-points, the best other state lies 10.2 meV per Mn higher. The list leaves out further states, from +46 up."]}}